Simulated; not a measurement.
{"formula": "La4RuSe2S", "space_group": "P2/m", "property": "orbital make-up of the electronic states", "method": {"name": "r²SCAN+rVV10, with Löwdin's projections of the states", "program": "our DFT code", "known_error": "In our tests on 61 crystals, our DFT code and VASP agreed within 0.05 eV on a centre and 1 point on a share nine times in ten, but another choice of orbitals often changes a share by 10 to 60% of itself, and typically moves a centre by 0.1 eV, or by 0.3 for an early metal's d and 0.7 for a metal's p."}, "notes": ["Our DFT code projects the states on free atoms' orbitals, made orthogonal by Löwdin's method, and our own script averages over energy, so counts and shares are approximate.", "A shell's centre is the mean energy of the middle 80% of its filled states, over all its element's atoms, and its marks are the means around their 10% and 90% points. Its count includes its share of the bonds, so a formally empty shell has one too.", "Energies are from the Fermi level, and states are counted down to −12 eV, or −17 for La 5d, Se 4p and S 3p. A shell may have gaps between its marks, so its centre is a mean and needn't be a level. Weight in a distant band can pull a mark far out, and the centre too.", "Densities of states are of both spins, and are converged to about 5%, except beside narrow peaks and in dips. Those at the Fermi level are averaged over about 0.1 eV, so beside a steep edge they take in its tail.", "The rest of the states lies in shells that aren't named, such as most elements' outer s, or in no orbital, as between the atoms. Most metals' empty p shells aren't projected on, so their neighbours' counts and shares take in part of that weight.", "The d shell of La is wide enough to take in part of the neighbours' states, so its weight in the filled states and at the Fermi level can be too high.", "The f shell of La is empty in the free atom, so its count is mixed in from other states, and its weight in the filled states and at the Fermi level depends much on the projection.", "These states are calculated without spin–orbit coupling, which would split Se 4p."], "structure": {"cell": {"a": 7.348, "b": 4.191, "c": 7.469, "beta": 107.54}, "sites": [["La", "2m", 0.2383, 0, 0.775], ["La", "2n", 0.2389, 0.5, 0.2315], ["Ru", "1a", 0, 0, 0], ["Se", "1f", 0, 0.5, 0.5], ["Se", "1g", 0.5, 0, 0.5], ["S", "1e", 0.5, 0.5, 0]], "relaxed_in": "r²SCAN+rVV10", "starting_structure": "a calculated one from the Alexandria database"}, "values": {"filled_shells": {"La 5d": {"electrons_per_atom": 2.0, "centre_eV": -2.92, "lower_mark_eV": null, "upper_mark_eV": -0.3}, "La 4f": {"electrons_per_atom": 0.2, "centre_eV": -2.22, "lower_mark_eV": -4.2, "upper_mark_eV": -0.4}, "Ru 4d": {"electrons_per_atom": 7.4, "centre_eV": -1.97, "lower_mark_eV": -2.6, "upper_mark_eV": -1.4}, "Se 4p": {"electrons_per_atom": 4.5, "centre_eV": -4.01, "lower_mark_eV": -4.9, "upper_mark_eV": -3.0}, "S 3p": {"electrons_per_atom": 4.6, "centre_eV": -4.52, "lower_mark_eV": -5.1, "upper_mark_eV": -3.7}}, "states_at_the_fermi_level_per_eV_per_atom": 0.71, "mean_states_per_eV_per_atom_in_ranges_from_the_fermi_level": {"−1.5 to 0 eV": 0.39, "−0.3 to 0 eV": 0.53, "0 to 0.3 eV": 0.78, "0 to 1.5 eV": 0.76}, "shares_at_the_fermi_level_percent": {"La 5d": 73, "La 4f": 8, "Ru 4d": 6, "Se 4p": 3, "S 3p": 1, "the rest": 10}, "states_at_the_fermi_level_per_eV_per_atom_of_its_element": {"La 5d": 1.03, "La 4f": 0.11, "Ru 4d": 0.32, "Se 4p": 0.074, "S 3p": 0.074}}, "ground_state": {"method": "r²SCAN+rVV10", "program": "our DFT code", "energy_above_hull_meV_per_atom": 37, "magnetic_order": "none"}, "notes_on_the_results": {"notes": ["Part of La 5d lies far down, among the s bands, which pull its lower mark down to −7.5 eV, so that isn't given as a value.", "Within 1.5 eV of the Fermi level the density of states, per eV and atom and averaged over about 0.1 eV, is highest (1.29) at the upper end of that range. Within 1.5 eV of the Fermi level it is lowest (0.037) at −0.80 eV."]}, "run_times": {"this_property": ["Our DFT code, r²SCAN+rVV10 single point with density of states (8 atoms, 225 k-points, 1,440-point k-mesh for the density of states): 42 s on 16 vCPUs (AMD EPYC)."]}}